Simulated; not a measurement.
{"formula": "SrFe2As2", "space_group": "I4/mmm", "property": "the optical frequencies, with the atoms that move in each", "method": {"name": "lattice dynamics at Γ, starting from the crystal as relaxed in vdW-DF2", "program": "VASP 6.6.1", "run_in": "vdW-DF2", "as_run": ["VASP calculated the vibrations at Γ from displacements in vdW-DF2, for the relaxed crystal, in its magnetic order and averaged over that order's domains."], "in_general": "The harmonic frequencies at the zone centre of the primitive cell are calculated in the ground state's own method and magnetic order, for a metal or an insulator. They leave out the longitudinal shift, anharmonicity and the rest of the zone, so they can't show that a crystal is stable. Against 15 or more crystals' measurements, r²SCAN's and HSE06's highest frequency was typically 2 or 3% off, more if soft. Our DFT code gives the force constants, or VASP the forces on displaced atoms, from which our own scripts take them. The scripts impose the crystal's symmetry and the acoustic sum rule, and find the modes."}, "notes": ["VASP calculated the vibrations at Γ from displacements in vdW-DF2, for the relaxed crystal, in its magnetic order and averaged over that order's domains."], "structure": {"cell": {"a": 4.055, "c": 12.746}, "sites": [["Sr", "2a", 0, 0, 0], ["Fe", "4d", 0, 0.5, 0.25], ["As", "4e", 0, 0, 0.3591]], "relaxed_in": "vdW-DF2", "starting_structure": "a measured one from the Crystallography Open Database"}, "values": {"lowest_optical_vibration_at_Γ_in_cm⁻¹": 86, "highest_vibration_at_Γ_without_the_longitudinal_shift_in_cm⁻¹": 233}, "notes_on_the_results": {"notes": ["Optical vibrations at Γ in cm⁻¹, each with the element that has the largest share of its kinetic energy: 86 (×2, 75% Sr), 89 (×2, 68% As), 90 (75% Sr), 169 (100% As), 187 (100% Fe), 219 (×2, 53% Fe), 231 (59% Fe), 233 (×2, 68% Fe).", "Each element's frequency in cm⁻¹, if one of its atoms moved in every primitive cell, all in step, with the other atoms held, as a root mean square over sites and directions: Sr 77, Fe 182 and As 154. The root mean square of all the frequencies at Γ, with the three acoustic ones as zero, is 155 cm⁻¹."]}, "run_times": {"this_calculation": ["VASP, vdW-DF2 forces in one displaced cell for Γ phonons, 12 runs (10 atoms, 432 k-points, spin-polarised): 10 to 48 min each on 16 vCPUs, summing to 5.1 h."]}}